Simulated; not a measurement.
{"material": "amorphous Ge₁₅Se₆₅Te₂₀", "family": "selector and phase-change alloys", "design": {"base": "Se", "second": "Ge", "second_percent": 15, "third": "Te", "third_percent": 20, "fourth": null, "fourth_percent": 0}, "nominal_atomic_percent": {"Ge": 15.0, "Se": 65.0, "Te": 20.0}, "method": "One cell of this glass, which learned potentials quenched from the melt and DFT then relaxed. One cell's values scatter about the glass's. The melts were cooled under a load, which was chosen to bring six trial glasses near their measured densities. So fast a quench leaves more disorder than a real glass has, and the composition may really crystallise or unmix. VASP then calculated the cells in r²SCAN+rVV10 at one k-point, without spin. A cell counts as relaxed if no force is over 0.15 eV/Å. A learned potential proposes how the ions follow a strain or a field, and directions in which it slides are pinned. That can leave one cell's modulus a fifth too high. The moduli are Voigt's averages, an upper bound. Neighbours are counted within 0.4 Å of the sum of their covalent radii but not across four-membered rings, and their means are over the atoms. The mean bond length averages each kind of bond's median. The formation energy is from the elements' crystals and molecules, whose runs had their own cutoff and k-meshes, with no correction. The electrons' responses are plain r²SCAN's. The spectrum is of independent electrons on a finer mesh, with the empty bands raised by HSE06's shift. Tauc's line is fitted where α is 100,000 to 400,000 per cm. The index is at 1550 nm, from that spectrum alone. The index leaves out the defects' absorption, below the Tauc gap or under 0.25 eV in r²SCAN. A nearly gapless cell's index can be a fifth from the others'.", "check_against_measurements": {"summary": "Against measurements on chalcogenide films and glasses, this method's mean error, and its root-mean-square error in a change, were: density 3% low and 4% (32 cases, and 1 with no value); Young's modulus 14% low and 20% (32 cases); index 7% high and 11% (18 cases); dielectric constant κ 4% high and 24% (8 cases, and 2 with no value); Tauc gap 22% low and 29% (27 cases). Over amorphous materials of all sorts, they were 1% high and 2% for 50 bond lengths, and 1% high and 13% for 53 coordination numbers. Between like materials the Tauc gap did no better than predicting no change. There were too few cases to judge dielectric constant κ. No formation energy or thermal conductivity was compared.", "properties": {"density": {"bar": "met", "least_change_taken_as_resolved": "10%"}, "Young's modulus": {"bar": "missed, with an error in a change of 20%, against a bar of 13% and 44% for predicting no change", "least_change_taken_as_resolved": "22%"}, "refractive index": {"bar": "missed, with an error in a change of 11%, against a bar of 3.5% and 22% for predicting no change", "least_change_taken_as_resolved": "13%"}, "mean bond length": {"bar": "missed, with an error in a change of 2.7% among films, against a bar of 2% and 22% for predicting no change", "least_change_taken_as_resolved": "4%"}, "mean coordination number": {"bar": "missed, with an error in a change of 13% (15% among films), against a bar of 10% and 69% for predicting no change", "least_change_taken_as_resolved": "17%"}}, "failed": {"Tauc gap, between like materials": "an error in a change of 29%, against a bar of 9% and 24% for predicting no change"}}, "atoms_in_the_cell": {"Ge": 15, "Se": 65, "Te": 20}, "density_g_per_cm3": 4.531, "youngs_modulus_gpa": 13.305, "mean_coordination": 2.3, "mean_bond_length_angstrom": 2.45, "formation_energy_ev_per_atom": -0.038, "static_dielectric_constant": 12.116, "refractive_index": 2.86, "tauc_gap_ev": 1.3, "bulk_modulus_gpa": 10.539, "shear_modulus_gpa": 5.159, "electronic_dielectric_constant": 7.766, "hse06_gap_between_levels_at_gamma_ev": 1.406, "failures": [], "structure_from_the_learned_potential": {"cubic_cell_side_angstrom": 14.749, "positions_angstrom": {"Ge": [[9.858, 5.568, 6.628], [1.601, 14.04, 7.442], [6.896, 10.188, 8.511], [1.569, 5.31, 5.435], [2.831, 8.459, 4.62], [3.003, 11.533, 5.041], [9.967, 8.743, 7.895], [13.686, 13.492, 5.989], [11.141, 13.261, 13.439], [4.698, 11.786, 0.53], [14.018, 12.213, 11.895], [10.741, 13.944, 4.492], [10.594, 8.424, 4.505], [5.26, 1.661, 7.933], [7.963, 3.235, 6.456]], "Se": [[13.091, 14.23, 14.425], [2.322, 6.175, 12.533], [14.23, 12.18, 14.293], [1.989, 13.63, 1.61], [5.716, 5.115, 2.58], [0.3, 2.851, 13.618], [11.737, 1.583, 1.964], [6.028, 8.078, 8.16], [12.366, 2.211, 11.244], [12.141, 10.052, 5.291], [9.958, 6.545, 8.792], [2.186, 1.013, 8.956], [5.227, 0.617, 5.756], [4.092, 14.116, 0.646], [5.302, 11.251, 9.898], [2.069, 11.198, 10.154], [7.737, 3.458, 11.527], [11.672, 4.193, 10.218], [10.313, 3.242, 6.717], [3.67, 12.904, 6.921], [7.006, 11.623, 6.604], [6.608, 11.606, 1.951], [6.229, 2.454, 0.21], [7.717, 6.056, 1.839], [9.867, 8.771, 2.255], [0.279, 14.16, 11.054], [4.233, 3.785, 7.63], [11.427, 13.536, 6.718], [11.727, 12.349, 11.318], [7.498, 2.171, 8.517], [7.789, 13.264, 0.75], [2.413, 2.101, 12.777], [11.555, 5.415, 1.739], [11.842, 1.266, 4.283], [12.286, 9.211, 7.48], [0.11, 10.197, 11.004], [0.361, 4.248, 7.165], [7.543, 8.373, 2.463], [2.303, 5.46, 10.337], [11.403, 6.228, 4.951], [8.384, 13.697, 4.422], [2.524, 13.61, 3.89], [7.293, 8.301, 11.634], [4.703, 9.952, 4.473], [4.36, 0.268, 9.63], [5.183, 11.382, 12.978], [9.532, 0.238, 13.244], [11.541, 12.313, 2.978], [1.883, 7.376, 2.693], [10.325, 11.394, 14.713], [0.234, 0.737, 6.125], [8.691, 8.739, 5.874], [1.257, 10.006, 5.489], [6.182, 6.556, 12.838], [12.895, 8.967, 1.613], [3.355, 6.718, 6.15], [8.031, 5.021, 13.168], [0.009, 12.316, 7.775], [0.095, 6.636, 4.129], [9.09, 10.256, 9.475], [13.871, 6.175, 7.857], [7.558, 5.51, 6.049], [6.495, 2.368, 4.746], [2.791, 10.526, 1.127], [2.575, 3.516, 4.22]], "Te": [[7.853, 13.742, 7.766], [4.814, 4.819, 9.895], [6.078, 1.656, 12.621], [3.679, 9.186, 9.26], [10.438, 7.499, 13.163], [11.049, 2.36, 13.474], [0.481, 2.626, 3.079], [9.962, 3.441, 1.86], [2.222, 14.314, 12.777], [4.432, 4.351, 0.531], [3.605, 8.496, 12.515], [14.001, 12.705, 3.486], [4.079, 8.352, 0.591], [7.515, 10.252, 13.2], [12.289, 5.648, 14.046], [7.241, 13.46, 10.392], [12.196, 9.625, 14.114], [13.644, 5.85, 10.335], [0.584, 4.332, 0.892], [7.591, 0.469, 2.547]]}}, "structure_relaxed_by_dft": {"cubic_cell_side_angstrom": 14.76, "positions_angstrom": {"Ge": [[10.21, 5.327, 6.848], [1.501, 14.103, 7.407], [7.055, 10.19, 8.537], [1.625, 5.537, 5.255], [2.868, 8.629, 4.214], [2.892, 11.663, 4.988], [10.143, 8.582, 7.962], [13.528, 13.674, 5.998], [11.146, 13.297, 13.296], [4.759, 12.172, 0.657], [14.055, 11.898, 12.039], [10.572, 14.418, 4.599], [10.538, 8.124, 4.526], [5.191, 1.768, 8.063], [8.136, 3.049, 6.828]], "Se": [[13.111, 14.408, 14.104], [2.702, 6.741, 12.343], [14.133, 12.206, 14.404], [1.91, 13.9, 1.676], [5.363, 4.718, 2.776], [0.159, 2.921, 13.656], [11.812, 1.612, 1.882], [6.179, 7.969, 8.247], [12.849, 1.704, 10.794], [12.015, 9.917, 5.069], [10.507, 6.435, 8.935], [2.006, 1.06, 8.972], [5.177, 0.82, 5.868], [4.034, 14.482, 0.821], [5.561, 11.459, 9.876], [1.334, 9.772, 9.89], [8.105, 3.812, 11.888], [12.312, 3.727, 9.78], [10.51, 2.958, 7.149], [3.553, 12.95, 6.954], [7.698, 11.469, 6.664], [6.596, 11.872, 2.151], [6.248, 2.031, 0.021], [7.472, 5.668, 2.496], [9.498, 8.498, 2.384], [0.693, 13.445, 10.932], [4.377, 3.994, 7.795], [11.313, 13.805, 6.767], [11.776, 12.136, 11.324], [7.44, 2.016, 8.852], [7.802, 13.55, 0.982], [2.135, 1.976, 12.628], [11.377, 5.432, 1.276], [11.492, 1.828, 4.212], [12.354, 9.279, 7.301], [14.367, 9.579, 11.443], [0.726, 4.524, 7.197], [7.211, 8.054, 2.793], [2.627, 5.115, 10.688], [11.553, 5.999, 5.013], [8.236, 14.083, 4.661], [2.423, 13.795, 3.964], [6.506, 8.08, 11.991], [4.679, 10.244, 4.3], [4.138, 0.483, 9.765], [5.551, 11.827, 13.182], [9.594, 0.29, 12.82], [11.268, 12.822, 3.011], [2.269, 7.621, 2.154], [10.191, 11.652, 0.003], [0.121, 0.872, 6.189], [8.726, 8.405, 6.046], [1.193, 10.006, 5.186], [5.927, 6.283, 13.484], [12.48, 8.997, 1.754], [3.667, 6.854, 5.669], [7.983, 5.209, 13.776], [14.645, 12.362, 7.66], [0.205, 6.859, 4.044], [9.101, 9.788, 9.725], [14.282, 6.354, 8.133], [7.866, 5.362, 6.486], [6.519, 2.607, 5.084], [2.761, 10.935, 0.868], [2.476, 3.525, 4.218]], "Te": [[7.715, 13.804, 7.871], [5.169, 4.735, 10.096], [5.92, 2.489, 12.242], [3.659, 8.121, 8.412], [10.339, 7.843, 12.955], [11.463, 2.045, 12.973], [0.319, 2.853, 3.064], [10.034, 3.275, 1.128], [2.203, 14.219, 12.917], [4.421, 3.779, 0.586], [3.479, 9.008, 11.198], [13.761, 13.034, 3.467], [4.052, 8.721, 0.529], [7.374, 10.034, 13.397], [12.21, 5.988, 13.693], [7.434, 13.088, 10.524], [12.006, 9.788, 14.252], [14.101, 5.504, 10.497], [0.592, 4.475, 0.844], [7.489, 0.752, 2.667]]}}, "run_times": ["melt and quench on a learned NEP in LAMMPS, and an anneal on PET-MAD-S 1.6, 6 runs (100 atoms): 662 to 732 s each on 4 vCPUs (Intel Xeon).", "r²SCAN+rVV10 relaxation in VASP, 6 runs (100 atoms): 533 to 3,317 s each on 16 vCPUs (AMD EPYC, Intel Xeon).", "r²SCAN response to a field in VASP, 3 runs (100 atoms): 2,607 to 4,028 s each on 16 vCPUs (AMD EPYC).", "r²SCAN+rVV10 force constants in VASP, 3 runs (100 atoms): 510 to 1,191 s each on 16 vCPUs (AMD EPYC, Intel Xeon).", "r²SCAN+rVV10 elastic constants in VASP, 6 runs (100 atoms): 918 to 3,190 s each on 16 vCPUs (AMD EPYC, Intel Xeon).", "HSE06 levels in VASP, 4 runs (100 atoms): 208 to 377 s each on 16 vCPUs (AMD EPYC).", "r²SCAN optical spectrum in VASP, 4 runs (100 atoms): 677 to 1,056 s each on 16 vCPUs (AMD EPYC).", "r²SCAN response to a field in VASP, with no result: 147 s on 16 vCPUs (AMD EPYC)."]}